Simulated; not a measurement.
{"formula": "YNiAl", "space_group": "P-62m", "property": "relaxed structure and ground state", "method": {"name": "revPBE", "program": "dft", "in_general": "The crystal is relaxed with density functional theory in a plane-wave PAW code, using revPBE, a GGA functional, with spin. DFT starts from a learned potential's guess (PET-MAD or PET-OMat) where that lies near the starting structure, and from the starting structure too where the guess goes far. A few collinear magnetic orders are tried wherever a moment survives, and the relaxation keeps the starting symmetry unless such an order lowers it. All this is at 0 K, for perfectly ordered crystals, without zero-point energy, spin–orbit coupling, a Hubbard U or long-range dispersion forces."}, "values": {"volume_Å3_per_atom": 18.67, "density_g_per_cm3": 5.18, "formation_energy_eV_per_atom": -0.597, "band_gap_eV": 0.0, "magnetic_order": "none"}, "structure": {"cell": {"a": 7.087, "c": 3.863}, "sites": [["Y", "3f", 0.4166, 0, 0], ["Ni", "1a", 0, 0, 0], ["Ni", "2d", "1/3", "2/3", 0.5], ["Al", "3g", 0.764, 0, 0.5]], "relaxed_in": "revPBE", "starting_structure": "a calculated one from the Materials Project", "before_relaxation": {"space_group": "P-62m", "cell": {"a": 6.938, "c": 3.888}, "sites": [["Y", "3f", 0.417, 0, 0], ["Ni", "1a", 0, 0, 0], ["Ni", "2d", "1/3", "2/3", 0.5], ["Al", "3g", 0.7675, 0, 0.5]]}}, "notes_on_the_results": {"notes": ["Relaxed YNiAl: space group P-62m, 9 atoms in the primitive cell, 18.67 Å³ per atom, 5.18 g/cm³", "Neighbours: Y has 5 Ni (4 at 2.87 and 1 at 2.95 Å), 6 Al (2 at 3.13 and 4 at 3.21 Å) and 4 Y at 3.69 Å. Ni1 has 6 Al at 2.56 Å and 3 Y at 2.95 Å. Ni2 has 3 Al at 2.77 Å and 6 Y at 2.87 Å. Al has 4 Ni (2 at 2.56 and 2 at 2.77 Å), 2 Al at 2.90 Å and 6 Y (2 at 3.13 and 4 at 3.21 Å). The shortest Ni–Ni distance is 3.86 Å.", "Formation energy: −0.597 eV per atom, from hcp Y (space group P6_3/mmc), ferromagnetic fcc Ni (space group Fm-3m) and fcc Al (space group Fm-3m).", "Magnetism: no moments. No lower state came from starting with parallel or opposed spins.", "Band gap (revPBE): none, so it is a metal. The density of states at the Fermi level, averaged over about 0.1 eV, is 0.84 per eV per atom."]}, "run_times": {"this_calculation": ["revPBE single point, 12 runs: from 6 s (9 atoms, 225 k-points, light settings) to 26 s (18 atoms, 5×5×5 k-mesh, spin-polarised, light settings) on 4 vCPUs (AMD EPYC), summing to 2.4 min.", "revPBE single point (18 atoms, 162 k-points, spin-polarised, light settings): 26 s on 16 vCPUs (Intel Xeon).", "revPBE relaxation, 2 runs (9 atoms): 18 s (270 k-points, 6 steps) and 21 s (637 k-points, 5 steps) on 4 vCPUs (AMD EPYC).", "revPBE single point with band energies (9 atoms, 360 k-points, bands at 144 k-points): 13 s on 4 vCPUs (AMD EPYC).", "Together these used 20 vCPU-minutes."]}}